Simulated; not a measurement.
{"material": "amorphous SiO₂/largely crystalline HfO₂ with an oxide layer of Mo", "family": "dipole layers between amorphous silica and largely crystalline hafnia", "design": {"dopant": "Mo", "codopant": null, "share": 50}, "added_cations_1e14_per_cm2": {"Mo": 7.26}, "method": "Learned potentials made this structure. NEP89 quenched the two films, and PET-MAD relaxed them, and then, with every mass set to 25 u, melted the middle of the stack at 5000 K, held it at 3200 K for 4.5 ps, cooled it to 1400 K in 9 ps and then to 100 K, and relaxed it. r²SCAN at 500 eV (PAW, Γ point, dipole correction) then relaxed it for up to 12 steps, towards 0.12 eV/Å. Atoms tagged 0 stayed where the potentials put them, and those tagged 2 moved as one body. The undoped stacks' and crystalline oxides' values were calculated beforehand in the DFT code, with the same PAW files. A threshold shift is the vacuum step of a blank, which is the same stack with a layer of HfO₂, less this stack's.", "check_against_measurements": "This method missed its check: for six elements, differences between mean shifts were 0.32 V off, where 0.25 was allowed and predicting no change gives 0.44. That supports a large change's direction, and not its size. The other quantities are unchecked. No measured shift was compared for Mo.", "limits": "There is no silicon channel, gate metal or fixed charge, and the layer was put at the interface by hand. The potentials have no explicit long-range electrostatics. PET-MAD's energies favour large dipoles more than r²SCAN's do, so it probably exaggerates differences between layers. The slab's free faces can set its gap. The melt's height is fixed by an assumed volume for each oxide, which the added thickness mostly repeats.", "note": "This is one small glass. Its step scatters from glass to glass by 0.6 to 1.2 V, depending on the layer, so only the mean of many is a prediction. A state's shares are as the DFT code divides it among the atoms, and another division would give other shares.", "zero_of_the_shifts": "The blank only adds HfO₂ to HfO₂, which should shift nothing, yet its vacuum step lies 0.26 ± 0.05 V from that of the stack with no layer, for an unknown cause. So the zero of these shifts is unsure by about that much, and those from the blank were mostly more negative than the measured ones. This layer's mean shift is negative from the blank and positive from the stack with no layer, so the calculation doesn't show which way it moves a threshold.", "threshold_shift_of_all_cells_V": {"mean": -0.252, "standard_error": 0.083, "cells": 124, "mean_from_the_stack_with_no_layer": 0.008}, "r2SCAN": {"vacuum_step_hafnia_less_silica_eV": -1.69, "slab_gap_eV": 2.1, "highest_filled_state_shares": {"O": 0.96, "Si": 0.0, "Hf": 0.04, "Mo": 0.0}, "lowest_empty_state_shares": {"O": 0.36, "Si": 0.0, "Hf": 0.05, "Mo": 0.6}, "threshold_shift_V": 0.4, "largest_force_left_eV_per_angstrom": 0.085, "dopants": {"Mo": {"effective_coordination_number": 3.89, "oxygen_bond_angstrom": 1.779, "share_of_its_oxygens_on_Si": 0.18, "share_of_its_oxygens_on_Hf": 0.42}}, "Si_O_Si_bridges": 45, "oxygens_on_one_Si": 6, "O_O_bonds": 0}, "structure_from_the_learned_potentials": {"cell_angstrom": [10.5, 10.5, 31.0], "elements": "O Si O Si O O O Si Si Si Si O O O O O O O Si O O O O O O O O Si Si O O O Si Si Si Si O O O O O Si O Si Si O O Si O O O Si Si Si O O Si O O O O O O O O O O Si Si O O Si O O O Hf Hf O O O O Hf Hf O O Hf O O O Hf Hf O Hf O O O O O O Hf Hf Hf O Hf Hf O O O O O O O O O Hf Hf Hf O O O O Hf Hf O O O Hf O O Hf O Hf Hf O Hf O O O O Hf O O O O O O O O O O O O Mo Mo O O O O O O O O Mo O O O Mo O Mo O O O Mo Mo O Mo", "tags": "00011100100010000111001100100010110000110000111000011111110011111011111012211122112222122111112111222211121111111112222122222211112121212212222211111111111111111111111111111111", "positions_angstrom": [[5.39, 8.342, 5.94], [2.246, 3.444, 6.024], [2.34, 6.485, 8.008], [3.618, 8.986, 10.957], [9.02, 5.214, 10.725], [2.646, 0.507, 18.664], [1.194, 2.421, 5.306], [0.856, 8.887, 6.522], [7.91, 4.222, 10.125], [4.861, 2.137, 6.638], [2.404, 6.354, 6.378], [0.125, 1.775, 7.631], [9.736, 9.4, 10.46], [1.341, 10.381, 6.084], [5.27, 7.155, 8.255], [6.27, 3.005, 6.65], [5.158, 4.375, 8.498], [3.071, 3.949, 10.003], [2.154, 1.049, 11.084], [1.571, 2.68, 16.271], [3.773, 2.955, 5.731], [7.704, 4.504, 8.534], [9.65, 3.301, 17.535], [5.233, 3.522, 13.257], [3.962, 6.274, 6.01], [1.108, 8.76, 8.12], [3.424, 0.095, 10.73], [6.443, 4.4, 7.503], [5.823, 9.786, 6.553], [7.312, 9.922, 5.964], [7.479, 0.165, 10.412], [1.628, 7.661, 5.784], [4.259, 4.682, 13.783], [5.943, 3.14, 11.87], [0.986, 2.712, 8.611], [5.941, 8.342, 9.111], [6.418, 5.698, 6.511], [5.719, 9.681, 8.182], [3.466, 8.72, 12.569], [2.523, 8.085, 10.177], [4.353, 1.982, 8.189], [0.433, 1.247, 6.128], [5.031, 0.62, 6.08], [8.786, 10.09, 6.517], [10.14, 10.13, 11.876], [5.099, 8.538, 10.475], [7.331, 3.935, 15.361], [1.553, 7.498, 9.021], [9.752, 8.802, 6.254], [9.444, 0.815, 5.665], [1.853, 4.984, 5.688], [2.443, 3.938, 11.523], [0.057, 5.143, 10.293], [5.676, 7.035, 15.182], [1.198, 0.007, 11.87], [2.433, 2.375, 12.004], [8.029, 1.452, 11.222], [5.051, 2.562, 10.636], [0.121, 3.906, 9.258], [8.699, 10.322, 8.132], [7.542, 8.252, 9.343], [6.662, 4.425, 11.159], [3.789, 5.288, 17.769], [0.408, 6.604, 9.705], [1.532, 1.661, 9.72], [2.088, 3.343, 7.622], [1.014, 4.677, 11.498], [8.398, 9.627, 9.562], [4.37, 3.206, 9.303], [8.323, 2.652, 10.182], [6.966, 1.98, 12.299], [5.295, 6.881, 6.653], [4.208, 7.572, 20.325], [7.821, 0.502, 25.69], [7.493, 9.252, 23.877], [2.132, 7.657, 20.305], [7.479, 0.542, 20.182], [1.205, 5.908, 16.699], [10.262, 0.507, 25.639], [4.964, 9.258, 23.68], [6.488, 5.859, 19.906], [2.255, 3.634, 20.392], [1.131, 4.002, 24.165], [2.57, 4.0, 25.692], [5.011, 7.506, 25.639], [8.967, 5.752, 25.265], [4.283, 3.837, 20.265], [7.821, 4.002, 25.694], [2.244, 2.252, 23.878], [9.937, 2.203, 21.605], [7.412, 7.69, 20.184], [6.957, 3.938, 18.145], [7.473, 3.898, 20.295], [5.019, 6.065, 14.07], [2.571, 0.501, 25.692], [8.924, 4.037, 21.833], [0.855, 2.0, 20.057], [0.781, 0.471, 22.057], [7.493, 2.253, 23.878], [3.716, 5.751, 25.266], [3.716, 9.25, 25.265], [6.381, 4.003, 24.167], [6.296, 3.836, 22.001], [10.061, 5.75, 21.467], [9.985, 9.298, 21.581], [2.243, 9.252, 23.877], [1.654, 4.007, 18.49], [6.334, 7.712, 21.996], [4.026, 2.656, 17.429], [0.959, 3.995, 21.895], [0.85, 9.422, 19.999], [8.779, 9.334, 19.921], [8.69, 2.254, 20.011], [0.952, 7.559, 21.998], [5.043, 2.339, 21.556], [1.13, 0.502, 24.166], [8.967, 2.252, 25.267], [10.262, 4.007, 25.636], [10.216, 2.259, 23.681], [2.693, 5.665, 20.556], [7.822, 7.502, 25.691], [1.131, 7.502, 24.164], [8.966, 9.252, 25.266], [2.571, 7.5, 25.69], [10.215, 9.261, 23.68], [10.214, 5.761, 23.68], [5.001, 9.11, 21.551], [3.063, 9.634, 21.104], [6.218, 9.357, 19.978], [10.383, 5.15, 18.176], [2.243, 5.75, 23.877], [4.513, 5.712, 19.6], [6.38, 7.502, 24.166], [3.106, 1.812, 21.121], [6.38, 0.501, 24.165], [8.753, 0.486, 21.828], [7.494, 5.751, 23.879], [10.262, 7.507, 25.636], [8.912, 7.395, 21.542], [3.716, 2.251, 25.267], [4.966, 2.258, 23.683], [5.011, 4.006, 25.638], [5.012, 0.503, 25.638], [4.964, 5.76, 23.682], [8.412, 9.468, 15.802], [8.927, 5.76, 16.861], [9.01, 5.185, 19.679], [7.649, 0.312, 18.086], [5.982, 6.155, 16.535], [3.531, 4.253, 15.187], [7.103, 7.557, 14.687], [7.709, 7.988, 18.065], [1.981, 0.438, 20.206], [8.614, 9.436, 17.476], [9.381, 1.05, 11.983], [0.54, 6.447, 19.642], [3.219, 4.877, 12.582], [10.346, 8.313, 17.359], [9.602, 1.846, 15.121], [7.802, 7.519, 12.02], [5.944, 0.481, 21.951], [5.52, 10.23, 13.696], [4.073, 9.511, 14.163], [6.225, 2.134, 19.986], [2.523, 7.969, 18.23], [9.554, 6.448, 13.782], [10.398, 1.965, 16.589], [10.233, 0.406, 17.44], [2.999, 3.852, 16.918], [1.961, 8.375, 15.372], [3.121, 0.286, 14.732], [4.663, 8.252, 15.486], [8.552, 7.774, 13.496], [1.425, 7.705, 16.843], [9.75, 9.202, 13.14], [7.353, 4.904, 16.732]]}, "structure_after_r2SCAN": {"cell_angstrom": [10.5, 10.5, 31.0], "elements": "O Si O Si O O O Si Si Si Si O O O O O O O Si O O O O O O O O Si Si O O O Si Si Si Si O O O O O Si O Si Si O O Si O O O Si Si Si O O Si O O O O O O O O O O Si Si O O Si O O O Hf Hf O O O O Hf Hf O O Hf O O O Hf Hf O Hf O O O O O O Hf Hf Hf O Hf Hf O O O O O O O O O Hf Hf Hf O O O O Hf Hf O O O Hf O O Hf O Hf Hf O Hf O O O O Hf O O O O O O O O O O O O Mo Mo O O O O O O O O Mo O O O Mo O Mo O O O Mo Mo O Mo", "tags": "00011100100010000111001100100010110000110000111000011111110011111011111012211122112222122111112111222211121111111112222122222211112121212212222211111111111111111111111111111111", "positions_angstrom": [[5.39, 8.342, 5.94], [2.246, 3.444, 6.024], [2.34, 6.485, 8.008], [3.634, 8.974, 10.962], [9.041, 5.166, 10.737], [2.923, 0.339, 18.612], [1.194, 2.421, 5.306], [0.856, 8.887, 6.522], [7.934, 4.187, 10.115], [4.861, 2.137, 6.638], [2.404, 6.354, 6.378], [0.125, 1.775, 7.631], [9.76, 9.377, 10.431], [1.341, 10.381, 6.084], [5.27, 7.155, 8.255], [6.27, 3.005, 6.65], [5.158, 4.375, 8.498], [3.098, 3.95, 10.009], [2.191, 1.047, 11.068], [1.879, 2.448, 16.256], [3.773, 2.955, 5.731], [7.704, 4.504, 8.534], [9.935, 3.14, 17.435], [5.259, 3.442, 13.23], [3.962, 6.274, 6.01], [1.108, 8.76, 8.12], [3.457, 0.084, 10.728], [6.443, 4.4, 7.503], [5.823, 9.786, 6.553], [7.312, 9.922, 5.964], [7.493, 0.125, 10.412], [1.628, 7.661, 5.784], [4.338, 4.64, 13.744], [5.972, 3.086, 11.841], [0.986, 2.712, 8.611], [5.941, 8.342, 9.111], [6.418, 5.698, 6.511], [5.719, 9.681, 8.182], [3.506, 8.685, 12.571], [2.528, 8.091, 10.173], [4.353, 1.982, 8.189], [0.433, 1.247, 6.128], [5.031, 0.62, 6.08], [8.786, 10.09, 6.517], [10.184, 10.102, 11.841], [5.115, 8.522, 10.483], [7.62, 3.768, 15.289], [1.553, 7.498, 9.021], [9.752, 8.802, 6.254], [9.444, 0.815, 5.665], [1.853, 4.984, 5.688], [2.472, 3.932, 11.526], [0.075, 5.134, 10.302], [5.902, 6.892, 15.126], [1.231, 0.003, 11.839], [2.467, 2.366, 12.0], [8.053, 1.412, 11.208], [5.069, 2.529, 10.613], [0.121, 3.906, 9.258], [8.699, 10.322, 8.132], [7.545, 8.235, 9.327], [6.687, 4.378, 11.15], [4.073, 5.096, 17.76], [0.417, 6.6, 9.722], [1.559, 1.667, 9.713], [2.088, 3.343, 7.622], [1.041, 4.665, 11.499], [8.408, 9.602, 9.547], [4.382, 3.2, 9.298], [8.345, 2.614, 10.168], [6.988, 1.929, 12.282], [5.295, 6.881, 6.653], [4.495, 7.352, 20.323], [8.13, 0.293, 25.638], [7.802, 9.043, 23.824], [2.426, 7.458, 20.235], [7.76, 0.338, 20.152], [1.494, 5.776, 16.649], [10.57, 0.298, 25.587], [5.273, 9.05, 23.628], [6.794, 5.652, 19.868], [2.543, 3.43, 20.336], [1.439, 3.793, 24.113], [2.879, 3.792, 25.64], [5.32, 7.298, 25.586], [9.275, 5.543, 25.213], [4.57, 3.651, 20.268], [8.13, 3.793, 25.642], [2.552, 2.043, 23.825], [10.228, 2.002, 21.557], [7.711, 7.485, 20.145], [7.238, 3.769, 18.073], [7.771, 3.693, 20.235], [5.172, 5.986, 14.005], [2.88, 0.292, 25.639], [9.226, 3.839, 21.782], [1.139, 1.807, 20.002], [1.094, 0.267, 21.997], [7.802, 2.045, 23.826], [4.024, 5.543, 25.214], [4.025, 9.042, 25.213], [6.689, 3.795, 24.114], [6.608, 3.619, 21.945], [10.375, 5.545, 21.409], [10.286, 9.09, 21.535], [2.552, 9.043, 23.825], [1.929, 3.822, 18.436], [6.639, 7.514, 21.945], [4.356, 2.5, 17.303], [1.267, 3.789, 21.843], [1.136, 9.23, 19.938], [9.069, 9.134, 19.888], [8.982, 2.039, 19.967], [1.268, 7.364, 21.939], [5.34, 2.134, 21.503], [1.438, 0.293, 24.114], [9.276, 2.044, 25.215], [10.57, 3.799, 25.583], [10.524, 2.05, 23.629], [2.964, 5.463, 20.478], [8.13, 7.293, 25.639], [1.44, 7.294, 24.111], [9.275, 9.043, 25.214], [2.879, 7.292, 25.637], [10.524, 9.052, 23.627], [10.523, 5.552, 23.628], [5.296, 8.907, 21.5], [3.37, 9.453, 21.026], [6.506, 9.143, 19.931], [10.658, 4.986, 18.093], [2.552, 5.542, 23.825], [4.813, 5.506, 19.579], [6.689, 7.293, 24.113], [3.397, 1.612, 21.06], [6.689, 0.293, 24.113], [9.06, 0.28, 21.79], [7.802, 5.542, 23.827], [10.571, 7.298, 25.584], [9.224, 7.182, 21.491], [4.025, 2.042, 25.215], [5.274, 2.049, 23.631], [5.32, 3.797, 25.586], [5.32, 0.295, 25.585], [5.273, 5.552, 23.629], [8.652, 9.284, 15.77], [9.19, 5.604, 16.811], [9.34, 4.955, 19.628], [7.902, 0.105, 18.062], [6.228, 5.974, 16.449], [3.659, 4.219, 15.17], [7.331, 7.379, 14.6], [7.987, 7.792, 18.024], [2.261, 0.239, 20.155], [8.882, 9.251, 17.437], [9.397, 1.0, 11.977], [0.825, 6.282, 19.567], [3.258, 4.866, 12.587], [10.623, 8.159, 17.32], [9.919, 1.643, 15.045], [8.042, 7.364, 11.927], [6.253, 0.276, 21.901], [5.766, 9.965, 13.55], [4.302, 9.374, 14.133], [6.512, 1.935, 19.931], [2.818, 7.838, 18.176], [9.823, 6.345, 13.68], [10.682, 1.779, 16.528], [10.477, 0.232, 17.396], [3.263, 3.676, 16.886], [2.248, 8.264, 15.34], [3.493, 0.219, 14.751], [4.93, 8.129, 15.466], [8.765, 7.632, 13.41], [1.712, 7.569, 16.801], [9.852, 9.14, 13.098], [7.618, 4.739, 16.658]]}, "run_times": ["melt and quench of 2 cells with the learned potential PET-MAD, 64 runs (176 atoms): 2,245 to 7,920 s each on 4 vCPUs (AMD EPYC, Intel Xeon).", "r²SCAN relaxation, 128 runs (176 atoms): 134 to 1,519 s each on 16 vCPUs (AMD EPYC, Intel Xeon).", "HSE06 single point, 4 runs (176 atoms): 613 to 1,022 s each on 16 vCPUs (AMD EPYC, Intel Xeon)."]}